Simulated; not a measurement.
{"formula": "C13H10BF2N3", "space_group": "Cc", "property": "spin–orbit splittings at the band edges", "method": {"name": "r²SCAN with spin–orbit coupling", "program": "dft", "known_error": "In our tests on 11 semiconductors with no atom heavier than tellurium, r²SCAN's split-off energies were typically 5% under the measured ones (in Carrier and Wei, arXiv:cond-mat/0403409), while its gaps are usually too narrow, and its spin splittings have had only one test against measurement (Sakano et al., arXiv:1205.3005)."}, "notes": ["The bands, and so the gap, were made self-consistent with spin–orbit coupling, with no atom moved.", "Coordinates of k are in the reciprocal axes of the conventional cell."], "caution": "The crystal's structure or ground state is in some doubt; see the notes after the results.", "values": {"r²SCAN_gap_without_the_coupling_eV": 1.87, "r²SCAN_gap_with_the_coupling_eV": 1.87, "valence_top_at": "near k = (0.33, 0, 0.33)", "conduction_bottom_at": "near k = (0, 0.54, 0)", "valence_spin_splitting_meV": 0, "conduction_spin_splitting_meV": 0}, "structure": {"cell": {"a": 16.135, "b": 9.997, "c": 7.255, "beta": 110.16}, "sites": [["C", "4a", 0, 0.0269, 0], ["C", "4a", 0.0358, 0.0976, 0.5804], ["C", "4a", 0.121, 0.0742, 0.7089], ["C", "4a", 0.1353, 0.0634, 0.2075], ["C", "4a", 0.2168, 0.3781, 0.6262], ["C", "4a", 0.2771, 0.2765, 0.6367], ["C", "4a", 0.3333, 0.2422, 0.1468], ["C", "4a", 0.3521, 0.4626, 0.7754], ["C", "4a", 0.3547, 0.1076, 0.1422], ["C", "4a", 0.3615, 0.3285, 0.7312], ["C", "4a", 0.401, 0.3016, 0.3039], ["C", "4a", 0.4173, 0.4374, 0.3616], ["C", "4a", 0.4347, 0.087, 0.2946], ["H", "4a", 0.0023, 0.1926, 0.5505], ["H", "4a", 0.1457, 0.3788, 0.5673], ["H", "4a", 0.1664, 0.1473, 0.7976], ["H", "4a", 0.1926, 0.1218, 0.2876], ["H", "4a", 0.2337, 0.4238, 0.2215], ["H", "4a", 0.2607, 0.1754, 0.5861], ["H", "4a", 0.2777, 0.293, 0.0433], ["H", "4a", 0.3187, 0.0336, 0.0366], ["H", "4a", 0.4233, 0.2776, 0.7559], ["H", "4a", 0.4742, -0.0026, 0.335], ["B", "4a", 0.0498, 0.2755, 0.0608], ["N", "4a", 0.0633, 0.1238, 0.0831], ["N", "4a", 0.2626, 0.4891, 0.7073], ["N", "4a", 0.4624, 0.203, 0.3912], ["F", "4a", 0.0463, 0.3312, 0.2358], ["F", "4a", 0.1198, 0.3361, 0.0195]], "relaxed_in": "r²SCAN+rVV10", "starting_structure": "a measured one from the Crystallography Open Database"}, "ground_state": {"method": "r²SCAN+rVV10", "program": "dft", "energy_above_hull_meV_per_atom": 216, "magnetic_order": "none"}, "notes_on_the_results": {"notes": ["Without the coupling, neither edge is a threefold level that lies clear of the other bands, so no split-off energy is given.", "Spins at the valence edge: the band's two branches lie within 1 meV of each other. The edge lies 0.168 Å⁻¹ from the zone-boundary point k = (0, 0, 0.5), where time reversal makes them meet, and 19 meV higher than the band there. That is more than the splitting, so the edge has been moved by something else, and no linear coefficient describes it.", "Spins at the conduction edge: the band's two branches lie within 1 meV of each other. The edge is a valley away from the k-points at which time reversal makes them meet, so it has no linear coefficient.", "The remaining notes are on the crystal's structure and ground state.", "In our tests on crystals of molecules, so narrow a gap in r²SCAN+rVV10 was typically 25 to 40% narrower than HSE06's, which may itself be too narrow."]}, "run_times": {"this_property": ["r²SCAN single point, 2 runs (58 atoms): 10 s (24 k-points) and 17 s (75 k-points) on 16 vCPUs (AMD EPYC).", "r²SCAN single point with band energies, 3 runs (58 atoms, 24 k-points): from 16 s (bands at 17 k-points) to 45 s (bands at 72 k-points) on 16 vCPUs, summing to 78 s.", "r²SCAN+SOC single point with band energies (58 atoms, 24 k-points, with a search for the band edges over many further k-points): 89 s on 16 vCPUs (AMD EPYC).", "Together these used 52 vCPU-minutes."]}}